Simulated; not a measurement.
{"formula": "ZnAl4As4Se", "space_group": "R3m", "property": "piezoelectric response", "method": {"name": "r²SCAN, from the Berry phases and stresses of strained cells, the Born charges and the vibrations at Γ, at 0 K", "program": "dft", "known_error": "In our tests of r²SCAN on three crystals like wurtzite, d₃₃ was 2 to 20% from the measured one, and a soft crystal's coefficients, or those whose electrons' and atoms' parts largely cancel, can be much further off."}, "notes": ["The coefficients are the independent ones of one domain, in Voigt's notation, with x along a and y in the plane of a and b. e is for a held strain, and d for a free crystal.", "The remaining notes are on the crystal's structure and ground state.", "The gap in r²SCAN is typically 20 to 30% too narrow, by our tests."], "caution": "Some of these results are doubtful; see the notes after them.", "values": {"largest_longitudinal_e_C_per_m2": 0.1, "largest_longitudinal_d_pC_per_N": 0.8, "largest_shear_d_pC_per_N": 1.3, "size_of_hydrostatic_d_pC_per_N": 0.7, "largest_longitudinal_g_mV_m_per_N": 9.0, "largest_thickness_coupling_k2_percent": 0.1, "largest_shear_thickness_coupling_k2_percent": 0.1, "largest_clamped_film_e31f_C_per_m2": 0.07, "largest_harvesting_figure_GPa": 0.1, "e_C_per_m2": {"e15": 0.05, "e22": 0.05, "e31": 0.07, "e33": 0.0}, "d_pC_per_N": {"d15": 1.0, "d22": 0.5, "d31": 0.4, "d33": -0.2}, "elastic_constants_GPa": {"C11": 138, "C12": 45.6, "C13": 37.1, "C33": 146, "C44": 36.5, "C14": -12.4}}, "structure": {"cell": {"a": 4.014, "c": 49.143}, "sites": [["Zn", "3a", 0, 0, 0], ["Al", "3a", 0, 0, 0.1986], ["Al", "3a", 0, 0, 0.3984], ["Al", "3a", 0, 0, 0.5984], ["Al", "3a", 0, 0, 0.7985], ["As", "3a", 0, 0, 0.0488], ["As", "3a", 0, 0, 0.2489], ["As", "3a", 0, 0, 0.4488], ["As", "3a", 0, 0, 0.8488], ["Se", "3a", 0, 0, 0.6476]], "relaxed_in": "r²SCAN", "starting_structure": "a calculated one, made by putting other elements into a structure from the Materials Project or the Crystallography Open Database and relaxing it with the learned potential PET-OMat"}, "ground_state": {"method": "r²SCAN", "program": "dft", "energy_above_hull_meV_per_atom": 4, "magnetic_order": "none"}, "notes_on_the_results": {"notes": ["The longitudinal e is largest in size along (x, y, z) = (0.00, 0.89, 0.45), at +0.10 C/m². Of that, +0.76 comes from the electrons with the atoms held, and −0.66 from the atoms' shifts, to which the vibration at 361 cm⁻¹ (74% Al and 26% As, by kinetic energy) gives −0.51.", "A plate's most nearly longitudinal thickness vibration has a coupling k² of up to 0.1%, with the plate's normal along (x, y, z) = (0.00, 0.88, 0.48). Along it, the static permittivity with the cell held is 10.2, and the stiffness against stretching is 144 GPa. A shear thickness vibration's k² is up to 0.1%, with the normal along a. Its motion is along (x, y, z) = (0.00, 0.82, −0.57), with an e of 0.07 C/m² in size and a stiffness at zero field of 54.6 GPa. The static permittivity along that normal is 10.2.", "In a film that its substrate holds in the plane, the transverse coefficient e₃₁,f, which is the charge on its faces for a stretch in the plane, is up to 0.07 C/m² in size, with the film's normal along (x, y, z) = (0.00, −0.06, 1.00). With that normal, e₃₁,f is +0.07 C/m² for any stretch in the plane. Of the +0.07, +0.62 comes from the electrons with the atoms held, and −0.55 from the atoms' shifts, to which the vibration at 355 cm⁻¹ (78% Al and 20% As, by kinetic energy) gives −0.38. The harvesting figure e₃₁,f²/ε is up to 0.1 GPa, with the normal along (x, y, z) = (0.00, −0.06, 1.00), where the film's relative permittivity is 10.2.", "In size, the largest longitudinal d is 0.8 pC/N, along (x, y, z) = (0.00, 0.90, 0.43). The largest voltage coefficient g of a plate with electrodes on its faces, which is d over the free crystal's permittivity, both along its normal, is 9.0 mV m/N, along (x, y, z) = (0.00, 0.90, 0.43). The largest shear coefficient of any cut is 1.3 pC/N in size, with the field along a, and the shear in a plane that contains the field. The hydrostatic coefficient, which is the polarisation that an equal pressure on all sides gives, is 0.7 pC/N in size. For a field along the polar axis, in whichever sense gives the larger result, the least of the three principal strain coefficients is −0.2 pC/N. That is no further from zero than its error of 0.8 pC/N, so its sign isn't settled.", "The electrons' and the atoms' parts largely cancel, so e and the figures that follow from it are rough."]}, "run_times": {"this_property": ["r²SCAN DFPT Γ-point phonons, permittivity and Born charges with their ground state (10 atoms, 100 k-points, 100-point k-mesh for the density and further k-points of its own for the field's response): 3.7 min on 4 vCPUs (Intel Xeon 6975P-C).", "r²SCAN single point with Berry-phase polarisation, 5 runs (10 atoms, 6×6×6 k-mesh): 38 to 74 s each on 4 vCPUs (AMD EPYC), summing to 5.3 min.", "Together these used 36 vCPU-minutes."]}}